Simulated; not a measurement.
{"formula": "NiZrSnS3", "space_group": "P2_1/m", "property": "relaxed structure and formation energy", "method": {"name": "r²SCAN+rVV10", "program": "dft", "known_error": "On layered crystals in our tests, it missed measured formation enthalpies by 0.08 eV per atom and volumes by 1.9% on average. Its competing phases and elements may have used any of our builds. Put on one zero, their energies agreed within 0.13 meV per atom in nine of ten, but about one magnetic run in fifty ended in another state."}, "notes": ["A learned potential took the relaxation's first steps, and DFT finished it. No distortion of lower symmetry was looked for, except any that an order of spins or orbitals brings, so the crystal may be unstable against one.", "The values with spin–orbit coupling rest on a further run, with no atom moved. All the others leave it out.", "The hull is built from a list of measured and predicted phases of these elements, in the same method. Most of those were relaxed by a learned potential and then loosely by DFT, which in a few left the potential's cell as it was.", "In our tests the cohesive energies of 22 transition metals missed by 0.4 eV per atom on average, and a compound carries its elements' errors in proportion.", "A label such as S1 counts that element's sites, in the structure's order.", "Our list of phases has no other structure of this formula, so none was compared."], "caution": "Some of these results are doubtful; see the notes after them.", "structure": {"cell": {"a": 7.472, "b": 3.654, "c": 9.31, "beta": 107.64}, "sites": [["Ni", "2e", 0.0533, 0.25, 0.1173], ["Zr", "2e", 0.6854, 0.25, 0.6567], ["Sn", "2e", 0.2047, 0.25, 0.8309], ["S", "2e", 0.0796, 0.25, 0.3615], ["S", "2e", 0.5634, 0.25, 0.3606], ["S", "2e", 0.7634, 0.25, 0.9384]], "relaxed_in": "r²SCAN+rVV10", "before_relaxation": {"source": "a calculated one from the Alexandria database", "space_group": "P2_1/m", "cell": {"a": 7.958, "b": 3.686, "c": 9.006, "beta": 107.32}, "sites": [["Ni", "2e", 0.0657, 0.25, 0.1165], ["Zr", "2e", 0.6766, 0.25, 0.66], ["Sn", "2e", 0.1704, 0.25, 0.804], ["S", "2e", 0.1074, 0.25, 0.374], ["S", "2e", 0.5556, 0.25, 0.3505], ["S", "2e", 0.7737, 0.25, 0.9541]]}}, "values": {"formation_energy_eV_per_atom": -1.028, "energy_above_hull_meV_per_atom": 103, "cohesive_energy_eV_per_atom": 4.96, "band_gap_eV": 0.31, "gap_is_direct": false, "least_direct_gap_eV": 0.35, "density_g_per_cm3": 5.0, "volume_Å3_per_atom": 20.19, "magnetic_order": "none", "formation_energy_with_spin_orbit_eV_per_atom": -1.024, "band_gap_with_spin_orbit_eV": 0.32, "least_direct_gap_with_spin_orbit_eV": 0.35, "dimensions_of_bonding": 2, "is_polar": false, "nearest_neighbours_Å": {"Ni–S": 2.22, "Zr–S": 2.51, "Sn–S": 2.77}, "neighbours": {"Ni": "4 S (1 at 2.22, 1 at 2.30 and 2 at 2.43 Å), 2 Ni at 2.77 Å, 2 Sn at 2.80 Å and 2 Zr at 3.01 Å [NiS₄ tetrahedron, angles 97 to 121°]", "Zr": "6 S at 2.51 to 2.63 Å, 2 Ni at 3.01 Å and 2 Zr at 3.65 Å [ZrS₆ octahedron, angles 85 to 97°]", "Sn": "4 S (2 at 2.77 and 2 at 2.96 Å) and 2 Ni at 2.80 Å [SnS₄, all to one side, with angles of 76, 82, 87 and 139°; 2 more S at 3.38 Å]", "S1": "1 Ni at 2.22 Å, 2 Zr at 2.57 Å and 2 Sn at 2.96 Å", "S2": "3 Zr (2 at 2.58 and 1 at 2.63 Å)", "S3": "3 Ni (1 at 2.30 and 2 at 2.43 Å), 1 Zr at 2.51 Å and 2 Sn at 2.77 Å"}, "shortest_distances_of_other_pairs_Å": {"Sn–Sn": 3.65, "Zr–Sn": 3.72}, "lowest_mixture_of_other_formulas": [{"formula": "NiZr2S4", "space_group": "Cm", "share_of_atoms": 0.389, "formation_energy_eV_per_atom": -1.581, "structure_is_from": "the Materials Project"}, {"formula": "NiSnS", "space_group": "P2_13", "share_of_atoms": 0.333, "formation_energy_eV_per_atom": -0.462, "structure_is_by_analogy": true}, {"formula": "ZrSnS3", "space_group": "Pnma", "share_of_atoms": 0.278, "formation_energy_eV_per_atom": -1.301, "structure_is_from": "the Materials Project"}], "energy_above_that_mixture_meV_per_atom": 103}, "notes_on_the_results": {"notes": ["With a gap as narrow as this crystal's, r²SCAN+rVV10 can put the wrong valley lowest, as it does in Ge.", "Through its 4 S, Ni shares edges with 2 Ni, 2 Zr and 3 Sn, and corners with 2 Ni (Ni–S–Ni 97°), 1 Zr and 2 Sn. Through its 6 S, Zr shares edges with 2 Ni, 4 Zr and 1 Sn, and corners with 1 Ni and 4 Sn. Through its 4 S, Sn shares edges with 3 Ni, 1 Zr and 2 Sn, and corners with 2 Ni and 4 Zr.", "The strongest bonds, judged by their lengths, form layers, and the shortest contact between those is Sn–S at 3.38 Å.", "The formation energy is relative to ferromagnetic fcc Ni, ω-Zr (lower in r²SCAN+rVV10 than its usual form), grey Sn and orthorhombic S₈.", "No lower state came from starting with parallel spins.", "The band gap is indirect, from Γ to a point near k = (0.04, 0, −0.3). At their nearest, the two edges' k-points lie 0.20 Å⁻¹ apart. The least direct gap lies at a point near k = (0.05, 0, −0.29). Here k is in the reciprocal axes of the conventional cell.", "Spin–orbit coupling changes the gap by at most a third, and on average narrows the direct gaps by under a third of the least one, so the bands are taken not to be inverted by it.", "In r²SCAN+rVV10, a gap as narrow as this crystal's is often half the real one, or less."]}, "run_times": {"relaxation_and_ground_state": ["The learned potential PET-OMat, first guess at the structure, which DFT may not use (12 atoms): 9 s on 4 vCPUs (Intel Xeon).", "r²SCAN+rVV10 single point, 5 runs (12 atoms): from 10 s (48 k-points) to 20 s (48 k-points, spin-polarised, light settings) on 4 vCPUs (Intel Xeon), summing to 79 s.", "r²SCAN+rVV10 single point (12 atoms, 192 k-points): 12 s on 16 vCPUs (Intel Xeon).", "r²SCAN+rVV10 relaxation, 2 runs (12 atoms): 13 s (168 k-points, 2 steps) and 18 s (80 k-points, 10 steps) on 16 vCPUs (Intel Xeon).", "r²SCAN+rVV10 single point with band energies, 2 runs (12 atoms, 100 k-points): 8 s (bands at 16 k-points) and 18 s (bands at 169 k-points) on 16 vCPUs (Intel Xeon).", "r²SCAN+rVV10 single point with band energies (12 atoms, 100 k-points, bands at 10 k-points): 17 s on 4 vCPUs (Intel Xeon).", "r²SCAN+rVV10+SOC single point with band energies, 2 runs (12 atoms, 48 k-points): 13 s (with a search for the band edges over many further k-points) and 18 s (bands at 14 k-points) on 16 vCPUs (Intel Xeon).", "Together these used 34 vCPU-minutes."]}}